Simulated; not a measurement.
{"material": "amorphous SiO₂/largely crystalline HfO₂ with an oxide layer of 50% In and 50% Nb", "family": "dipole layers between amorphous silica and largely crystalline hafnia", "design": {"dopant": "Nb", "codopant": "In", "share": 50}, "added_cations_1e14_per_cm2": {"In": 3.63, "Nb": 3.63}, "method": "Learned potentials made this structure. NEP89 quenched the two films, and PET-MAD relaxed them, and then, with every mass set to 25 u, melted the middle of the stack at 5000 K, held it at 3200 K for 4.5 ps, cooled it to 1400 K in 9 ps and then to 100 K, and relaxed it. r²SCAN at 500 eV (PAW, Γ point, dipole correction) then relaxed it for up to 12 steps, towards 0.12 eV/Å. Atoms tagged 0 stayed where the potentials put them, and those tagged 2 moved as one body. The undoped stacks' and crystalline oxides' values were calculated beforehand in the DFT code, with the same PAW files. A threshold shift is the vacuum step of a blank, which is the same stack with a layer of HfO₂, less this stack's.", "check_against_measurements": "This method missed its check: for six elements, differences between mean shifts were 0.32 V off, where 0.25 was allowed and predicting no change gives 0.44. That supports a large change's direction, and not its size. The other quantities are unchecked. No measured shift was compared for In. No measured shift was compared for Nb.", "limits": "There is no silicon channel, gate metal or fixed charge, and the layer was put at the interface by hand. The potentials have no explicit long-range electrostatics. PET-MAD's energies favour large dipoles more than r²SCAN's do, so it probably exaggerates differences between layers. The slab's free faces can set its gap. The melt's height is fixed by an assumed volume for each oxide, which the added thickness mostly repeats.", "note": "This is one small glass. Its step scatters from glass to glass by 0.6 to 1.2 V, depending on the layer, so only the mean of many is a prediction. A state's shares are as the DFT code divides it among the atoms, and another division would give other shares.", "zero_of_the_shifts": "The blank only adds HfO₂ to HfO₂, which should shift nothing, yet its vacuum step lies 0.26 ± 0.05 V from that of the stack with no layer, for an unknown cause. So the zero of these shifts is unsure by about that much, and those from the blank were mostly more negative than the measured ones. This layer's mean shift is negative from the blank and positive from the stack with no layer, so the calculation doesn't show which way it moves a threshold.", "threshold_shift_of_all_cells_V": {"mean": -0.036, "standard_error": 0.068, "cells": 126, "mean_from_the_stack_with_no_layer": 0.229}, "r2SCAN": {"vacuum_step_hafnia_less_silica_eV": -0.595, "slab_gap_eV": 2.384, "highest_filled_state_shares": {"Si": 0.0, "O": 0.95, "Hf": 0.05, "In": 0.0, "Nb": 0.0}, "lowest_empty_state_shares": {"Si": 0.01, "O": 0.32, "Hf": 0.03, "In": 0.04, "Nb": 0.61}, "threshold_shift_V": -1.71, "largest_force_left_eV_per_angstrom": 0.068, "dopants": {"In": {"effective_coordination_number": 4.94, "oxygen_bond_angstrom": 2.125, "share_of_its_oxygens_on_Si": 0.2, "share_of_its_oxygens_on_Hf": 0.75}, "Nb": {"effective_coordination_number": 4.42, "oxygen_bond_angstrom": 1.9, "share_of_its_oxygens_on_Si": 0.37, "share_of_its_oxygens_on_Hf": 0.58}}, "Si_O_Si_bridges": 42, "oxygens_on_one_Si": 12, "O_O_bonds": 0}, "structure_from_the_learned_potentials": {"cell_angstrom": [10.5, 10.5, 30.0], "elements": "Si O Si Si Si O O Si O O Si O O O O O Si O Si O O O O Si O Si Si O O O O Si O O O Si Si Si O O O Si Si Si Si O Si O O O O O O Si O O Si O O O O O O O O O Si O O Si O O Hf Hf O O O O Hf O Hf O O O O O O O Hf O O O O Hf Hf O O O Hf Hf O O Hf Hf O O O Hf O O O O O O O Hf Hf O Hf O O O O O O O O Hf O Hf O Hf Hf O O Hf O Hf O Hf O Hf Hf O O O O In Nb In O Nb O O O O O O Nb O Nb O In O O O In O", "tags": "000101000001100001110101011000110100001110110110101011000011010011101011212221211122111211212222122122212211221122212211112211121211211221221111111111111111111111111111", "positions_angstrom": [[4.517, 4.554, 6.489], [3.075, 4.313, 7.182], [4.161, 9.939, 6.506], [7.586, 1.01, 12.378], [8.043, 7.101, 6.572], [4.587, 0.674, 10.427], [4.951, 3.144, 5.833], [3.866, 0.668, 8.987], [1.1, 3.578, 8.849], [8.564, 9.489, 8.938], [5.426, 1.963, 6.85], [10.275, 0.22, 10.474], [3.899, 4.416, 11.577], [9.339, 2.092, 8.577], [1.422, 2.11, 6.742], [8.844, 5.83, 5.975], [1.598, 0.598, 7.323], [8.844, 1.937, 12.571], [4.817, 1.189, 11.905], [7.438, 0.05, 13.706], [9.036, 8.365, 6.634], [2.606, 7.918, 14.136], [6.899, 2.22, 7.415], [6.035, 5.192, 13.895], [2.257, 0.732, 8.801], [4.607, 5.848, 11.344], [8.948, 9.771, 10.452], [7.51, 6.721, 8.069], [4.508, 1.939, 8.204], [8.569, 0.456, 6.681], [0.795, 7.294, 12.431], [10.146, 8.414, 12.738], [5.689, 4.797, 7.596], [8.7, 2.92, 15.206], [2.621, 10.382, 6.287], [6.006, 6.187, 8.368], [9.541, 4.578, 6.691], [8.461, 1.982, 7.196], [5.707, 8.804, 14.886], [5.449, 6.088, 9.942], [9.248, 8.475, 11.378], [9.264, 9.726, 7.47], [8.952, 4.295, 14.449], [2.269, 6.817, 12.929], [1.624, 3.633, 7.296], [2.313, 10.315, 11.376], [0.856, 0.408, 11.647], [5.227, 0.574, 6.035], [7.698, 0.067, 11.089], [0.638, 4.596, 6.432], [10.098, 4.085, 13.302], [5.017, 7.252, 7.647], [0.358, 9.925, 12.904], [5.948, 10.263, 14.322], [9.304, 4.631, 8.324], [4.519, 5.859, 5.498], [5.155, 7.275, 6.021], [0.322, 10.137, 7.515], [5.676, 6.049, 12.577], [4.942, 10.34, 12.951], [6.736, 7.377, 5.637], [7.667, 7.903, 16.648], [4.384, 8.617, 5.6], [4.37, 9.854, 8.146], [9.325, 8.218, 14.088], [9.752, 3.623, 10.768], [10.04, 2.936, 12.187], [8.979, 3.137, 6.174], [3.392, 6.968, 11.726], [10.008, 3.449, 9.209], [3.581, 1.948, 12.548], [4.946, 3.96, 14.1], [3.761, 2.914, 22.982], [2.038, 6.403, 20.377], [9.004, 1.503, 22.496], [3.763, 1.542, 24.456], [2.014, 4.032, 22.679], [3.975, 7.87, 20.671], [0.262, 2.917, 22.977], [7.431, 2.769, 20.797], [6.997, 3.672, 19.023], [9.936, 5.703, 18.393], [5.509, 1.503, 22.496], [3.759, 6.801, 24.427], [3.436, 2.73, 20.901], [9.028, 7.936, 18.739], [2.497, 10.428, 15.082], [2.016, 9.288, 22.668], [5.614, 6.44, 20.34], [7.033, 2.466, 17.21], [7.261, 4.362, 24.5], [0.291, 5.345, 20.673], [3.758, 4.359, 24.502], [0.264, 8.172, 22.948], [5.509, 5.51, 24.066], [9.01, 4.029, 22.685], [0.354, 3.008, 16.977], [3.767, 9.598, 24.486], [9.014, 0.247, 24.074], [9.094, 1.93, 16.833], [5.509, 4.03, 22.69], [0.263, 4.362, 24.495], [7.264, 8.168, 22.952], [3.728, 3.827, 19.317], [0.26, 6.802, 24.42], [5.507, 6.757, 22.474], [7.562, 5.172, 17.424], [9.172, 6.53, 20.392], [5.518, 9.286, 22.671], [2.014, 6.761, 22.47], [8.283, 10.449, 17.234], [5.8, 5.991, 15.275], [7.258, 1.544, 24.457], [0.266, 9.599, 24.486], [0.263, 1.543, 24.447], [9.003, 1.507, 20.446], [3.765, 8.169, 22.95], [7.258, 6.802, 24.428], [1.829, 1.741, 16.488], [5.379, 4.946, 18.867], [7.492, 5.382, 20.192], [3.846, 2.148, 16.814], [9.005, 6.758, 22.47], [7.268, 9.599, 24.491], [3.8, 5.373, 20.723], [3.701, 8.029, 16.783], [7.816, 0.027, 19.958], [2.013, 5.51, 24.058], [5.646, 7.684, 18.574], [7.259, 2.916, 22.983], [0.287, 2.616, 20.843], [7.33, 9.105, 18.802], [9.011, 5.51, 24.061], [0.264, 7.914, 20.825], [7.216, 7.92, 20.685], [5.516, 0.248, 24.075], [2.017, 1.505, 22.494], [5.672, 7.536, 16.38], [9.014, 9.287, 22.669], [2.017, 0.248, 24.072], [2.279, 10.181, 17.563], [2.003, 1.325, 20.405], [3.81, 8.945, 18.964], [5.463, 10.11, 18.027], [2.142, 2.363, 18.662], [9.452, 5.523, 15.409], [9.008, 2.773, 18.763], [0.35, 8.997, 18.984], [3.249, 3.65, 13.415], [0.44, 3.869, 18.979], [0.206, 0.353, 19.727], [8.853, 6.303, 17.025], [5.652, 0.869, 15.401], [2.185, 5.032, 18.809], [7.556, 4.711, 13.734], [2.296, 5.332, 13.542], [0.393, 8.306, 16.568], [3.287, 10.401, 20.087], [2.151, 8.923, 16.197], [0.861, 1.986, 12.099], [5.447, 1.417, 17.296], [6.244, 1.897, 12.158], [9.234, 9.458, 15.676], [2.072, 7.854, 18.872], [5.315, 2.412, 18.977], [0.036, 0.656, 16.033], [2.907, 9.733, 13.19], [2.28, 2.825, 14.77]]}, "structure_after_r2SCAN": {"cell_angstrom": [10.5, 10.5, 30.0], "elements": "Si O Si Si Si O O Si O O Si O O O O O Si O Si O O O O Si O Si Si O O O O Si O O O Si Si Si O O O Si Si Si Si O Si O O O O O O Si O O Si O O O O O O O O O Si O O Si O O Hf Hf O O O O Hf O Hf O O O O O O O Hf O O O O Hf Hf O O O Hf Hf O O Hf Hf O O O Hf O O O O O O O Hf Hf O Hf O O O O O O O O Hf O Hf O Hf Hf O O Hf O Hf O Hf O Hf Hf O O O O In Nb In O Nb O O O O O O Nb O Nb O In O O O In O", "tags": "000101000001100001110101011000110100001110110110101011000011010011101011212221211122111211212222122122212211221122212211112211121211211221221111111111111111111111111111", "positions_angstrom": [[4.517, 4.554, 6.489], [3.075, 4.313, 7.182], [4.161, 9.939, 6.506], [7.721, 1.054, 12.358], [8.043, 7.101, 6.572], [4.632, 0.696, 10.412], [4.951, 3.144, 5.833], [3.866, 0.668, 8.987], [1.1, 3.578, 8.849], [8.564, 9.489, 8.938], [5.426, 1.963, 6.85], [10.378, 0.19, 10.404], [4.049, 4.421, 11.614], [9.339, 2.092, 8.577], [1.422, 2.11, 6.742], [8.844, 5.83, 5.975], [1.598, 0.598, 7.323], [8.968, 1.989, 12.585], [4.95, 1.204, 11.887], [7.596, 0.111, 13.681], [9.036, 8.365, 6.634], [2.815, 8.032, 14.146], [6.899, 2.22, 7.415], [6.283, 5.185, 13.904], [2.257, 0.732, 8.801], [4.767, 5.85, 11.385], [9.05, 9.749, 10.439], [7.51, 6.721, 8.069], [4.508, 1.939, 8.204], [8.569, 0.456, 6.681], [1.009, 7.341, 12.462], [10.313, 8.426, 12.726], [5.689, 4.797, 7.596], [9.068, 2.955, 15.213], [2.621, 10.382, 6.287], [6.006, 6.187, 8.368], [9.541, 4.578, 6.691], [8.461, 1.982, 7.196], [5.993, 8.783, 14.858], [5.524, 6.091, 9.943], [9.408, 8.46, 11.36], [9.264, 9.726, 7.47], [9.253, 4.342, 14.462], [2.484, 6.88, 12.989], [1.624, 3.633, 7.296], [2.404, 10.284, 11.338], [0.953, 0.407, 11.577], [5.227, 0.574, 6.035], [7.84, 0.079, 11.094], [0.638, 4.596, 6.432], [10.334, 4.116, 13.249], [5.017, 7.252, 7.647], [0.457, 9.974, 12.872], [6.133, 10.257, 14.299], [9.304, 4.631, 8.324], [4.519, 5.859, 5.498], [5.155, 7.275, 6.021], [0.322, 10.137, 7.515], [5.916, 5.993, 12.552], [5.11, 10.353, 12.934], [6.736, 7.377, 5.637], [8.014, 7.904, 16.628], [4.384, 8.617, 5.6], [4.37, 9.854, 8.146], [9.506, 8.233, 14.082], [9.774, 3.644, 10.761], [10.168, 2.958, 12.158], [8.979, 3.137, 6.174], [3.602, 6.99, 11.782], [10.008, 3.449, 9.209], [3.718, 1.941, 12.577], [5.208, 3.938, 14.089], [4.168, 2.905, 22.986], [2.432, 6.396, 20.381], [9.411, 1.494, 22.501], [4.17, 1.533, 24.46], [2.42, 4.023, 22.684], [4.357, 7.865, 20.667], [0.669, 2.908, 22.982], [7.826, 2.766, 20.8], [7.377, 3.66, 19.034], [10.276, 5.682, 18.41], [5.916, 1.494, 22.5], [4.166, 6.792, 24.431], [3.829, 2.723, 20.889], [9.398, 7.934, 18.712], [2.797, 10.473, 15.138], [2.423, 9.279, 22.672], [6.001, 6.432, 20.339], [7.371, 2.465, 17.183], [7.668, 4.353, 24.505], [0.675, 5.351, 20.685], [4.165, 4.35, 24.506], [0.671, 8.163, 22.952], [5.916, 5.501, 24.07], [9.416, 4.02, 22.69], [0.704, 2.983, 17.007], [4.174, 9.589, 24.49], [9.421, 0.238, 24.078], [9.435, 1.934, 16.83], [5.916, 4.021, 22.694], [0.67, 4.353, 24.499], [7.671, 8.159, 22.956], [4.109, 3.818, 19.302], [0.667, 6.793, 24.424], [5.914, 6.748, 22.478], [7.908, 5.196, 17.392], [9.553, 6.525, 20.4], [5.925, 9.277, 22.675], [2.42, 6.752, 22.474], [8.604, 10.452, 17.243], [6.011, 6.001, 15.264], [7.665, 1.535, 24.462], [0.672, 9.59, 24.49], [0.67, 1.534, 24.451], [9.389, 1.504, 20.458], [4.172, 8.16, 22.954], [7.665, 6.793, 24.433], [2.183, 1.722, 16.544], [5.765, 4.943, 18.864], [7.879, 5.378, 20.185], [4.194, 2.238, 16.874], [9.412, 6.749, 22.475], [7.675, 9.59, 24.496], [4.192, 5.365, 20.712], [4.053, 8.022, 16.774], [8.221, 0.015, 19.966], [2.42, 5.501, 24.063], [6.015, 7.681, 18.572], [7.665, 2.906, 22.987], [0.668, 2.622, 20.848], [7.694, 9.113, 18.811], [9.418, 5.5, 24.065], [0.652, 7.914, 20.817], [7.61, 7.911, 20.678], [5.923, 0.238, 24.079], [2.424, 1.496, 22.499], [6.021, 7.542, 16.378], [9.42, 9.278, 22.673], [2.424, 0.239, 24.076], [2.602, 10.175, 17.566], [2.384, 1.331, 20.426], [4.178, 8.936, 18.966], [5.815, 10.121, 18.033], [2.501, 2.357, 18.678], [9.816, 5.554, 15.398], [9.358, 2.761, 18.758], [0.723, 9.0, 18.995], [3.478, 3.69, 13.458], [0.807, 3.869, 18.994], [0.584, 0.368, 19.71], [9.22, 6.317, 17.036], [5.822, 0.838, 15.407], [2.555, 5.031, 18.816], [7.823, 4.748, 13.802], [2.565, 5.405, 13.638], [0.73, 8.276, 16.549], [3.62, 10.38, 20.074], [2.486, 8.896, 16.209], [0.969, 1.992, 11.99], [5.785, 1.432, 17.299], [6.377, 1.926, 12.082], [9.563, 9.441, 15.707], [2.442, 7.842, 18.855], [5.71, 2.4, 18.999], [0.356, 0.65, 16.049], [3.021, 9.905, 13.207], [2.568, 2.839, 14.82]]}, "run_times": ["melt and quench of 2 cells with the learned potential PET-MAD, 64 runs (168 atoms): 4,223 to 6,777 s each on 4 vCPUs (AMD EPYC).", "r²SCAN relaxation, 127 runs (168 atoms): 143 to 1,041 s each on 16 vCPUs (AMD EPYC, Intel Xeon).", "HSE06 single point, 4 runs (168 atoms): 606 to 761 s each on 16 vCPUs (AMD EPYC, Intel Xeon)."]}